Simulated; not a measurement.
{"formula": "Sr4SbAsO", "space_group": "I4mm", "property": "point defect", "of": {"defect": "O vacancy"}, "method": {"name": "r²SCAN+rVV10 supercell at one k-point, searched from several starting structures in PBEsol, corrected for its size, and set against HSE06's band edges", "program": "VASP 6.6.1, with our DFT code for the band edges and the permittivity, and pydefect 0.10.1 for the correction", "known_error": "Seven anion vacancies' levels were 0.6 eV from measured ones on average; formation energies were 0.5 eV off for Schottky and Frenkel pairs, nearly all in halides, and a like calculation of neutral oxygen vacancies was 0.8 eV off."}, "notes": ["Charges from +2 to 0 were calculated, in a supercell of 56 atoms whose images lie 9.7 Å apart. There, at one mean-value k-point, away from Γ, VASP relaxed five defect structures with PBEsol, and then, with r²SCAN+rVV10, the best at each charge that the defect held. A relaxation stops, often at its first step in the second functional, once it is predicted to gain under 4 meV more in the first or 8 meV in the second, and that gain is counted. One that runs out of steps may have up to 50 meV left. The size correction (after Kumagai and Oba) uses a static permittivity of 14 to 21 by axis.", "The remaining notes are on the crystal's structure and ground state.", "The gap in r²SCAN+rVV10 is typically 20 to 30% too narrow, by our tests.", "With spin–orbit coupling a gap in r²SCAN+rVV10 is usually too narrow, so it needn't be nearer the real one than the gap without."], "caution": "Some of these results are doubtful; see the notes after them.", "values": {"host_band_gap_eV": 1.74, "stable_charges": [2, 1, 0], "further_charges_may_be_stable": true, "transition_levels": [{"charges": "+2/+1", "above_valence_band_eV": 0.03, "below_conduction_band_eV": 1.71}, {"charges": "+1/0", "above_valence_band_eV": 1.48, "below_conduction_band_eV": 0.26}], "formation_energy_with_fermi_level_at_valence_band_top_eV": {"+2": -0.88, "+1": -0.85, "0": 0.63}, "formation_energy_with_fermi_level_in_mid_gap_eV": 0.02, "growth_for_these_energies": {"favours_the_defect": "most", "chemical_potentials_from_elements_at_0_K_eV": {"O": -6.23}, "in_equilibrium_with": ["elemental Sr", "solid Sr₄As₂O from the Materials Project", "solid Sr₅Sb₂As from the Materials Project"]}, "opposite_growth": {"chemical_potentials_from_elements_at_0_K_eV": {"O": -4.17}, "in_equilibrium_with": ["solid Sr₄Sb₂O from the Materials Project", "solid SrAs from the Materials Project", "solid SrO from the Materials Project"], "adds_to_formation_energy_eV": 2.07}, "unpaired_electrons": {"+2": 0, "+1": 1, "0": 0}, "capture_of_a_carrier": {"charge_before": 0, "captures": "hole", "zero_phonon_line_eV": 1.48, "relaxation_energy_eV": 0.31, "mean_phonon_energy_meV": 21, "huang_rhys_factor": 14.6, "classical_barrier_to_nonradiative_capture_eV": 1.11, "emission_peak_if_radiative_eV": 1.17, "emission_width_at_300_K_eV": 0.31}}, "structure": {"cell": {"a": 4.871, "c": 17.063}, "sites": [["Sr", "2a", 0, 0, 0], ["Sr", "2a", 0, 0, 0.3498], ["Sr", "4b", 0, 0.5, 0.1608], ["Sb", "2a", 0, 0, 0.8039], ["As", "2a", 0, 0, 0.5317], ["O", "2a", 0, 0, 0.1465]], "relaxed_in": "r²SCAN+rVV10", "starting_structure": "a calculated one, made by putting other elements into a structure from the Materials Project or the Crystallography Open Database and relaxing it with the learned potential PET-OMat"}, "ground_state": {"method": "r²SCAN+rVV10", "program": "our DFT code", "energy_above_hull_meV_per_atom": 0, "magnetic_order": "none"}, "notes_on_the_results": {"notes": ["Aligned by the mean electrostatic potential, HSE06's valence-band top lies 0.21 eV below r²SCAN+rVV10's, and its conduction-band bottom 0.09 eV above r²SCAN+rVV10's, whose gap is 1.44 eV with the supercell's settings. These values leave out spin–orbit coupling, which narrows the ground state's gap by 0.13 eV. Unless it is said below, a deep level stays put while those edges move, so its depth changes by that edge's shift.", "At a charge of +2, its 5 nearest Sr (at first 2.45 to 2.50 Å away) move about 0.15 Å outwards. At a charge of +1, with one unpaired electron and 74% of the atoms' spin on five Sr, its 5 nearest Sr (at first 2.45 to 2.50 Å away) move about 0.1 Å outwards. At a charge of 0, its 5 nearest Sr (at first 2.45 to 2.50 Å away) move about 0.05 Å outwards.", "At a charge of 0 the defect can capture a hole from the valence-band top, which frees 1.48 eV. The atoms then move, by 2.1 amu^½ Å in mass-weighted distance, and give 0.31 eV to phonons, so the emission peaks at 1.17 eV. Of that relaxation, 0.14 eV is the correction for the cell's size, mostly for the ions' polarisation beyond it. The motion and its forces are only those within the cell. By the forces that set off that motion, the phonons' mean energy is 21 meV, and so the Huang–Rhys factor is 15. That makes the band 0.19 eV wide at half its height in the cold, and 0.31 eV at 300 K. The two states' parabolas cross 1.1 eV up, which is the classical barrier to capture without light. Any error in HSE06's gap passes into these energies. Stiff modes rule the phonons' mean energy, so the Huang–Rhys factor is a lower bound. In our tests in GaN, this method's emission peaks were 0.15 to 0.9 eV too low.", "No run was made at a negative charge, since the search stops where PBEsol shows no level of the defect's own for more electrons, so such a state isn't ruled out. That near the valence-band top, and at so high a charge, (+2/+1) may not lie in the gap at all, given the error of the correction for the cell's size.", "O₂ is taken as no richer than at 1000 K and 1 bar, and all else is at 0 K. With the Fermi level less than 0.85 eV above the valence-band top its energy is below zero, so it would form until it had pushed the Fermi level back.", "The level (+2/+1) lies inside r²SCAN's own valence band, and would leave the gap if it moved with that edge to HSE06's."]}, "run_times": {"this_property": ["Our DFT code, r²SCAN single point, 2 runs (7 atoms): 9 s (75 k-points) and 14 s (243 k-points) on 4 vCPUs (AMD EPYC).", "Our DFT code, r²SCAN single point with band energies, 6 runs (7 atoms, 75 k-points): from 7 s (bands at 6 k-points) to 19 s (bands at 50 k-points) on 4 vCPUs (AMD EPYC), summing to 62 s.", "Our DFT code, HSE06 single point (7 atoms, 72 k-points): 33 s on 16 vCPUs (AMD EPYC).", "Our DFT code, r²SCAN single point with band energies (7 atoms, 147 k-points, bands at 4 k-points): 13 s on 4 vCPUs (Intel Xeon).", "Our DFT code, r²SCAN DFPT Γ-point phonons, permittivity and Born charges with their ground state (7 atoms, 72 k-points, 576-point k-mesh for the density and further k-points of its own for the field's response): 1.9 min on 16 vCPUs (Intel Xeon).", "pydefect, finite-size charge corrections, 7 runs: 2 to 3 s each on 4 vCPUs, summing to 16 s.", "Its runs, timed or not, include those on the perfect crystal, and any on an element, but not those behind its hull of competing phases."]}}